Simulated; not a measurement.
{"fragment": "SiH3SiH2", "formula": "Si2H5", "covered_by": "N(CH3)2*, 6 in the cell, or 3.9 a nm²", "face": "TaSi₂(10-12)", "about": "Part of a network of reactions for the thermal atomic layer deposition of TaSi2 on itself. The slab was cut from the crystal at rev-vdW-DF2's lattice (a = 4.800, c = 6.586 Å), and is 7.6 Å thick, with its lowest 52% of atoms held and Si outermost. In rev-vdW-DF2 it had the lowest surface energy of 24 endings of 6 low-index faces that aren't polar, each in its smallest cell, at chemical potentials midway between those of the film's equilibria with its two neighbouring solids. In rev-vdW-DF2's tests of this slab with Cl, CO and an adatom, a finer k-mesh than the energies' moved an energy of adsorption by up to 0.009 eV (0.6%), a wider cell (where the site was the same) by 0.01 eV (0.7%), and more held layers by 0.06 eV (3.8%), where the percentages are of those energies' mean size.", "method": "Plane-wave PAW DFT in our DFT code. rev-vdW-DF2 made the structures and vibrations, from starts that learned potentials proposed, and r²SCAN+rVV10, optB88-vdW and RPBE are single points on those structures. optB88-vdW is close kin to rev-vdW-DF2, so their agreement shows little. RPBE has no dispersion, so it binds large fragments too weakly, to the slab and to each other. A star marks what is adsorbed. Energies are electronic, with no zero-point energy unless they say so. PET-MAD ran with D3 dispersion. The slab is Ta27Si60, with its lowest 45 atoms held, in a cell of 1.53 nm² by 25 Å, with a dipole correction. Its k-mesh is 2×2 shifted for structures and 3×3 shifted for energies, which are extrapolated from a Gaussian smearing of 0.2 eV. Each energy had a search for lower electronic states. rev-vdW-DF2's also tested for a magnet, and the other methods have spin only where it found one. In a bond or a structure the slab's atoms are marked (s) and the layer's (l), and z is from the slab's highest atom under the layer alone. Atoms count as bonded within 1.22 times the sum of their covalent radii plus 0.1 Å, and hollows of different stacking aren't told apart. Wavenumbers are with the slab held still, so by the reduced mass the stretch of a bond to one of its atoms is too low, by up to about half where that atom is much the lighter. The layer is held still too, so the stretch of a heavy atom's bond to one of its light atoms can be several times too low. The layer's copies are spectators, and whatever the equation names is added to them. Every structure has that same count, which stay whole on the slab but are arranged anew, and its energy is taken against the layer alone, as its own search arranged it, which needn't be the lowest way. What is added can squeeze the spectators into the rest of a small cell, which can cost more than on a wide face at this coverage. Only a metal atom that is added, bare or in a complex, may bond to spectators, and not if one of its ligands is their like. Any other bond to one counts as another species, and so as another step. Whether such a layer would form, or last at a process's temperature, isn't tested here.", "the_layer_alone_in_rev-vdW-DF2": {"copies_by_their_bonds": {"N to 1 Si and 1 Ta": 3, "N to 1 Si": 3}}, "known_errors": ["Against 9 binding energies of H, O and small molecules on Ru, Rh and Ir, derived from measurements, the mean absolute error was 0.33 eV (29% of the mean size) in rev-vdW-DF2, 0.49 (43%) in r²SCAN+rVV10, 0.33 (29%) in optB88-vdW and 0.29 (25%) in RPBE. In rev-vdW-DF2, all of them were too strong. RPBE's error is mostly that of NH₃ and two alkanes, which it binds too weakly or not at all. In rev-vdW-DF2, 7 differences between them of over 0.2 eV (0.61 on average) were 25% off, and 100% had the right sign. So rev-vdW-DF2 missed our pass mark (0.2 eV and 25%, with differences under 50% off and 85% right in sign). Trends between faces are barely tested. No measured case had a halogen, a precursor or a large ligand, or was on Mo or a compound.", "That check is of clean faces. Among spectators only two values were checked, water's binding among O on Ru and CO's barrier to burning among O on Rh (with 0.44 of a layer, against the measured 0.5), and the mean absolute error was 0.18 eV (20% of the mean size) in rev-vdW-DF2, 0.33 (37%) in r²SCAN+rVV10, 0.18 (21%) in optB88-vdW and 0.27 (30%) in RPBE. These are too few for a pass.", "A lower arrangement may exist. A fragment that is no step's reactant has seldom had such a start.", "Of 161 random states and tops on covered faces, a search twice as long from another seed found one lower by over 0.1 eV for 29 (18%), by 1.12 eV at most, and only a higher one for 25. It found one for 1 of the 2 that had none.", "In 14 random cases with no spin in the narrower cells, VASP's r²SCAN+rVV10 gave the saddles' heights over their two ends within 0.008 eV of this program's on average (1.0% of their mean size), and 0.04 eV at worst."], "search": "The learned potential PET-MAD relaxed 62 starts, and then 32 changes to the lowest. One more had DFT's state on the clean face, held while the spectators settled. Some were set aside, as it broke up (10 starts); one of the slab's atoms left its site (3 starts). Another learned potential relaxed the lowest again. DFT relaxed 4 of the proposed structures.", "reaction": "2 SiH4(g) → SiH3SiH2* + 1.5 H2(g)", "its_energy_eV": {"covered": {"rev-vdW-DF2": -0.88, "r²SCAN+rVV10": -1.02, "optB88-vdW": -0.76, "RPBE": 0.36, "range": "1.38 eV, 183% of their mean size (0.26 eV without RPBE)", "signs": "differ, but only by RPBE's"}, "clean": {"rev-vdW-DF2": -1.4, "r²SCAN+rVV10": -1.56, "optB88-vdW": -1.0, "RPBE": -0.46}}, "rise_from_the_clean_face_eV": {"rev-vdW-DF2": 0.52, "r²SCAN+rVV10": 0.55, "optB88-vdW": 0.24, "RPBE": 0.81, "range": "0.57 eV, 108% of their mean size (0.31 eV without RPBE)", "signs": "agree"}, "in_rev-vdW-DF2": {"bonded": "Si to 2 Si and 2 Ta; H to 1 Ta (×2)", "bonded_on_the_clean_face": "Si to 2 Si and 1 Ta; H to 1 Ta (×3); Si to 2 Si and 2 Ta", "bonds_to_the_slab_Å": {"Si1–Si(s)": [2.51, 2.63], "Si1–Ta(s)": [2.61, 2.66], "H2–Ta(s)": [1.88], "H3–Ta(s)": [1.91]}, "own_bonds_Å": {"Si1–H2": 1.7, "Si1–H3": 1.69, "Si1–Si4": 2.36, "Si4–H5": 1.49, "Si4–H6": 1.5, "Si4–H7": 1.5}, "bader_charge_e": -0.56, "bader_charges_e": {"Si1": 0.6, "H2": -0.56, "H3": -0.58, "Si4": 1.93, "H5": -0.65, "H6": -0.65, "H7": -0.65}, "work_function_eV": {"the_layer_alone": 3.4, "with_it": 3.41}, "wavenumbers_cm-1": "105 138 177 196 269 291 453 475 488 508 571 833 909 936 1207 1208 1431 1470 2126 2141 2151", "to_the_nearest_spectators_Å": ["H3–H(l) 1.92", "H5–H(l) 2.22", "Si4–H(l) 2.77"], "structure_Å": "Si1 0.00 0.00 0.24; H2 -1.53 -0.72 0.13; H3 0.72 -1.53 0.33; Si4 -0.06 0.02 2.60; H5 1.30 0.38 3.12; H6 -1.04 1.00 3.16; H7 -0.37 -1.33 3.16; Ta(s) -1.77 -0.39 -1.71; Ta(s) 1.33 -1.44 -1.47; Si(s) -0.87 2.23 -0.85; Si(s) 2.08 1.02 -0.73; H(l) 0.35 -3.16 1.28; H(l) 3.29 -0.34 2.45; H(l) -2.64 -0.55 1.79"}, "doubts": ["Some of these results are doubtful; see the notes after them."], "notes_on_the_results": {"doubts": ["SiH3SiH2*, with the layer, moves an atom of the slab by about 1.51 Å, so it doesn't simply lie on the face as that was cut.", "In rev-vdW-DF2 1 of 4 starts of SiH3SiH2* didn't stay as they were. The lowest of those became SiH2SiH2* + H*, 0.02 eV above the given state, which may be short-lived."]}, "run_times": ["a search for a fragment's layers with the learned potential PET-MAD (195 atoms): 5,855 s on 16 vCPUs (Intel Xeon).", "anneals by molecular dynamics, and relaxations with a learned potential, and not DFT (141 atoms): 106 s on one shared H100.", "relaxations with a learned potential, and not DFT, 2 runs (141 to 148 atoms): 1 to 2 s each on one shared H100.", "rev-vdW-DF2 relaxation of a slab in our DFT code, 9 runs (141 to 148 atoms): 194 to 715 s each on 16 vCPUs (AMD EPYC, Intel Xeon).", "rev-vdW-DF2 single point on a slab in our DFT code, with a search for lower electronic states, 3 runs (141 to 148 atoms): 39 to 672 s each on 16 vCPUs (AMD EPYC).", "a search for a fragment's poses with the learned potential PET-MAD (94 atoms): 172 s on 16 vCPUs (AMD EPYC).", "a search for a fragment's poses among spectators with the learned potential PET-MAD (148 atoms): 575 s on 16 vCPUs (AMD EPYC).", "a search for spectators' places around a held fragment with the learned potential PET-MAD (148 atoms): 339 s on 16 vCPUs (AMD EPYC).", "r²SCAN+rVV10 single point on a slab in our DFT code, with a search for lower electronic states, 2 runs (141 to 148 atoms): 348 to 370 s each on 16 vCPUs (AMD EPYC).", "optB88-vdW single point on a slab in our DFT code, with a search for lower electronic states, 2 runs (141 to 148 atoms): 99 to 107 s each on 16 vCPUs (AMD EPYC).", "RPBE single point on a slab in our DFT code, with a search for lower electronic states, 2 runs (141 to 148 atoms): 69 to 116 s each on 16 vCPUs (AMD EPYC).", "rev-vdW-DF2 force constants of an adsorbate by finite differences in our DFT code, 2 runs (148 atoms): 300 to 592 s each on 16 vCPUs (AMD EPYC, Intel Xeon)."]}